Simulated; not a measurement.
{"formula": "LaGaO3", "space_group": "R-3c", "property": "point defect", "of": {"defect": "Mg on La's site"}, "method": {"name": "HSE06 supercell at one k-point, with the atoms held where r²SCAN left them after a search in PBEsol, and corrected for its size", "program": "VASP 6.6.1, with our DFT code for the band gap and the permittivities, and pydefect 0.10.1 for the correction", "known_error": "Only two deep acceptors' levels were checked, which were 0.06 and 0.13 eV deeper than measured."}, "notes": ["Charges from +1 to −1 were calculated, in a supercell of 60 atoms whose images lie 9.5 Å apart. There, at one mean-value k-point, away from Γ, VASP relaxed eight defect structures with PBEsol, and then, with r²SCAN, the best at each charge that the defect held. A relaxation stops, often at its first step in the second functional, once it is predicted to gain under 4 meV more in the first or 8 meV in the second, and that gain is counted. One that runs out of steps may have up to 50 meV left. The size correction (after Kumagai and Oba) uses a static permittivity of 25 to 42 by axis.", "The remaining notes are on the crystal's structure and ground state.", "The gap in r²SCAN is typically 20 to 30% too narrow, by our tests."], "caution": "Some of these results are doubtful; see the notes after them.", "values": {"host_band_gap_eV": 5.47, "stable_charges": [1, -1], "transition_levels": [{"charges": "+1/-1", "above_valence_band_eV": 0.96, "below_conduction_band_eV": 4.52}]}, "structure": {"cell": {"a": 5.531, "c": 13.351}, "sites": [["La", "6a", 0, 0, 0.25], ["Ga", "6b", 0, 0, 0], ["O", "18e", 0.4389, 0, 0.25]], "relaxed_in": "r²SCAN", "starting_structure": "a calculated one from the Materials Project"}, "ground_state": {"method": "r²SCAN", "program": "our DFT code", "energy_above_hull_meV_per_atom": 0, "magnetic_order": "none"}, "notes_on_the_results": {"notes": ["VASP then ran HSE06 on three of the defect's structures and on the perfect cell, with the atoms held. Those are the states that were stable in r²SCAN or might become so, and the hybrid hasn't tested any other charge. The valence-band top is the perfect cell's highest level, moved by r²SCAN's step from its k-point to the true top, and the gap of 5.5 eV is HSE06's by our DFT code.", "As the Fermi level rises through the gap, the defect's charge goes from +1 to −1. (+1/−1) lies 0.96 eV above the valence-band top and 4.52 eV below the conduction-band bottom. It takes more than one electron at once (negative U), and there the charge 0 lies 0.39 eV higher.", "Counting from the valence-band top, the study from r²SCAN's energies, in the same gap, has (+1/−1) at 0.87 eV.", "At a charge of −1, it has 6 O at 2.08 to 2.95 Å, where La had 9 O at 2.43 to 2.76 Å (of which 3 O are now 2.97 to 3.06 Å away). At a charge of +1, it has 6 O at 2.05 to 2.84 Å, where La had 9 O at 2.43 to 2.76 Å (of which 3 O are now 3.08 to 3.17 Å away), and lies 0.6 Å off the site, and one O atom has moved 1.3 Å towards the defect's site.", "At a charge of +1, HSE06 leaves a force of 0.8 eV/Å, net of any in the perfect cell, on an atom, so that state might gain up to some tenths of an eV by relaxing.", "Much of the conduction-band bottom lies on La, whose 4f levels r²SCAN misplaces, so the defect's levels are less sure than usual.", "Places off the site weren't searched at a charge of −1, and so small an ion may lie lower at one. This Mg has no valence electron left to give once the defect's charge is −1, so at +1 the further holes are on the host's atoms, some of which may have formed a new bond. Only the nearest neighbours are listed, so longer bonds may be left out.", "HSE06 often makes so wide a gap too narrow, by a few tenths of an eV or, in the widest, by over 2 eV, so levels may lie further from one edge or both than is given, and one just inside the true gap may be missed.", "Another form of this crystal is 1 meV per atom lower, so this one may be unstable to a distortion that this supercell can't hold."]}, "run_times": {"this_property": ["Our DFT code, r²SCAN single point (10 atoms, 80 k-points): 5 s on 4 vCPUs (AMD EPYC).", "Our DFT code, HSE06 single point with band energies (10 atoms, 50 k-points, bands at 1 k-point): 29 s on 16 vCPUs (AMD EPYC).", "Our DFT code, r²SCAN single point with band energies (10 atoms, 243 k-points, bands at 4 k-points): 6 s on 4 vCPUs (AMD EPYC).", "Our DFT code, r²SCAN DFPT Γ-point phonons, permittivity and Born charges with their ground state (10 atoms, 80 k-points, further k-points of its own for the field's response): 20 s on 16 vCPUs (AMD EPYC).", "pydefect, finite-size charge corrections, 19 runs: 2 to 3 s each on 4 vCPUs, summing to 47 s.", "Its runs, timed or not, include those on the perfect crystal, and the semilocal search for the defect's structures."]}}